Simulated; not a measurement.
{"property": "capture of carriers at a defect's level", "host": "bixbyite Y₂O₃", "formula": "Y2O3", "space_group": "Ia-3", "defect": "Zn on a site of Y", "symbol": "Zn_Y", "level": "(-2/-3)", "lies_on": "site 2 of Y's 2 kinds (6 O at a mean 2.28 Å in the crystal)", "series": ["Capture at the levels of Zn_Y in bixbyite Y₂O₃", "Capture at the (-2/-3) level of Zn_Y in bixbyite Y₂O₃, alone and with a neighbouring defect", "Capture at the (-2/-3) level of defects on a site of Y in bixbyite Y₂O₃", "Capture at the (-2/-3) level of Zn on a cation's site, in several hosts"], "method": "Every value is calculated by DFT, and not measured, in our plane-wave PAW DFT code. Each is under its method's name: the screened hybrid HSE06; DD-r²SCAN, which is r²SCAN with a share of 1/ε∞ = 0.267 of unscreened exact exchange; the middle-range hybrid HISS; or plain r²SCAN, whose gap is too narrow. The cell has 160 sites, on r²SCAN's lattice, with one mean-value k-point and smooth cutoffs centred on 510 eV (HSE06 and HISS) and 540 eV (DD-r²SCAN and r²SCAN). Each charge's start came from a search of many sites, shapes and spins in r²SCAN and HSE06, on an earlier build. HSE06 relaxed those starts. To find two states that a downhill path joins, one charge's structure is then given the other charge and relaxed. Each method relaxed both states at those spins, and followed each along the line through the minima, with closed shells kept unpolarised. Lower electronic states were searched for at both minima's structures, and not at the other points. The points take a looser SCF tolerance than the default, which moved a test's energy by under 0.2 meV. Where the carrier leaves its orbital on the defect, the difference of the two curves is extended as a straight line. Levels have Kumagai and Oba's correction (Phys. Rev. B 89, 195205), and count from that method's own band edges. The ions beyond the cell are added, as a second vibration that a point charge displaces, to the relaxation energies, Huang–Rhys factors, light, barriers and cross-sections. Cross-sections follow Alkauskas, Yan and Van de Walle (Phys. Rev. B 90, 075202), on each method's anharmonic curves. All take HSE06's electron–phonon coupling with the bands within 26 meV of the edge, uncorrected for the cell's charge, and a point charge's Sommerfeld factor at HSE06's harmonic mean mass. That analysis is by our own code. There is no spin–orbit coupling, dispersion term, vibrational entropy or narrowing of the gap by vibrations.", "lab_check": {"result": "This kind missed most of the marks that were set before it was compared with measurements. Only its levels passed. The figures are HSE06's, mostly for Si, Ge and GaN, and no gate oxide or silicon nitride was checked.", "levels": "Passed in HSE06 and DD-r²SCAN, and missed in the other two. 55 of 57 were found, and missed by 0.13 eV on average (10% of the gap), and by up to 0.67. DD-r²SCAN's missed by 0.13, HISS's by 0.18 and r²SCAN's by 0.28. Differences within a host missed by 0.14 eV, which is 90% of their mean size, though those over 0.2 eV had the right sign in 93% of pairs. The only three in oxides (Ga₂O₃ and ZnO) were all about 0.4 eV too shallow (34 to 71% of their depth). HSE06's gaps of GaN and AlN are 8% too narrow, and the other hybrids' 5 to 16% too wide. Oxides' gaps may be further off.", "relaxation_energies": "Missed. 20 were too large by 0.17 eV on average (53% of the measured mean), as an offset and not a factor, and the other hybrids' were larger still. In GaN about 0.07 eV of that comes from how the measured ones are defined. Changes within a host were good to 28%, and those over 0.1 eV had the right sign in 96% of pairs. Ten phonon energies were 37% too low, largely as they leave out the ions beyond the cell.", "light": "Missed. All 16 energies were too low, by 0.45 eV on average (17%; DD-r²SCAN's missed by 12% and HISS's by 11%) and by up to 1.3 in ZnO, though changes over 0.2 eV within a host all had the right sign. Ten widths in GaN were within 11% on average, but their order was unreliable.", "cross_sections": "Missed badly. 30 of 44 got a value. The 16 that release under three times their relaxation energy were off by a median factor of 10, and by up to 10⁵. The other 14 were off by a median factor of about 6,000, and by up to 10¹⁰ or more, nearly all too low, as were all 7 at attractive centres.", "barriers": "Missed. The cross-sections' own had a value for only 11, which missed by 0.02 eV on average, or as much as their size. Of the 16 classical barriers on the curves, 8 were under 0.1 eV, and the rest were 0.12 to 2.3 eV. So a high barrier or a small cross-section here doesn't show that the real capture is slow."}, "known_error": "A random sample, of 69 levels of 25 defects, was repeated in HSE06 in a cell about twice as large, at one k-point. In gaps over 2 eV the levels moved by 0.3% of the gap on average, the relaxation energies by 1.5% of their mean and the barriers by 5% of theirs. In narrower gaps those were 1.3%, 7% and 27%, the last mostly in a few cases. Cross-sections typically moved under twofold, but at worst by over 10⁵ (in Ge). By the later, fuller set of those repeats, about one in nine distances between the minima, and one in seven Huang–Rhys factors, moved by 10% or more. Searching 26 crossings in all coordinates changed their barriers by about 20% of their mean, and lowered 5 by over 0.1 eV. In a small cell, VASP's HSE06 repeated 172 sums of the two relaxation energies to 0.3% of their mean in the wider gaps, and to 0.5% in the narrower. In one more it ended in another electronic state, and was 55% higher. A barrier that rests on an extended curve is rough. Searching 61 defects again, with three times the random moves, found a lower state at 7 of their 183 stable charges (4%).", "definitions": "Q is the mass-weighted distance along the straight line from the higher charge's minimum (x = 0) to the lower's (x = 1). A charge's relaxation energy is its energy at the other's structure above its own minimum. Its phonon energy is from the cell's curvature along Q about that minimum, and its Huang–Rhys factor counts the phonons in its relaxation. A barrier on the curves is the least classical energy at which the two states meet, with the carrier at its band's edge. Tunnelling or a crossing off the line can make a real activation energy far lower, and a repulsive centre's field adds to it. Marcus's is (released − λ)²/4λ, for the mean relaxation energy λ, where the two are within twofold. A capture is inverted if it releases more than the final charge's relaxation energy. Light's energies are vertical ones, between the level and that band's edge. They're given where they lie in the gap and both charges keep the carrier on the defect, and don't show that it glows. A width is at half height, for a Gaussian. It takes one vibration along the line for all those in the cell, and so is narrower than they would give wherever soft and stiff ones both take part. A cross-section is for direct capture by many phonons alone, into one final structure, and is the coefficient over √(3kT/m), with the density-of-states mass. It leaves out capture through excited or hydrogen-like states, other vibrations, Auger capture and light, so a real one can be far larger. The carrier is taken to be in its band, though many oxides trap holes by themselves. A host's atom between the sites, with an empty site beside it, has sometimes just swung aside by about 1 Å, with its bonds whole. A small v is a vacancy.", "notes_with_values_in_HSE06_unless_they_name_another_method": ["In this host HSE06 traps a hole with no defect, about 0.13 eV from its band's edge. So a defect binds one only by as much as its level is deeper than that.", "Some of these results are doubtful; see the notes after them."], "band_gap_eV": {"HSE06": 5.66, "DD-r²SCAN": 6.82, "HISS": 6.42, "r²SCAN": 4.67}, "level_above_valence_band_eV": {"HSE06": 5.14, "DD-r²SCAN": 6.0, "HISS": 5.91, "r²SCAN": 4.39}, "distance_between_the_minima_u½Å": {"HSE06": 3.55, "DD-r²SCAN": 3.7, "HISS": 3.71, "r²SCAN": 3.55}, "longest_move_of_an_atom_Å": {"HSE06": 0.54, "DD-r²SCAN": 0.57, "HISS": 0.57, "r²SCAN": 0.54}, "part_of_each_relaxation_energy_from_ions_beyond_the_cell_eV": 0.29, "states": [{"charge": -2, "net_spin_μB": 1, "structure_in_HSE06": "One Zn lies between the sites, with 3 O at 2.00 to 2.07 Å. A 6-fold site of Y is empty, 1.05 Å from the Zn.", "relaxation_energy_eV": {"HSE06": 1.46, "DD-r²SCAN": 1.53, "HISS": 1.56, "r²SCAN": 1.42}, "phonon_energy_meV": {"HSE06": 34, "DD-r²SCAN": 35, "HISS": 35, "r²SCAN": 34}, "Huang_Rhys_factor": {"HSE06": 38.0, "DD-r²SCAN": 39.0, "HISS": 40.0, "r²SCAN": 37.0}}, {"charge": -3, "net_spin_μB": 0, "structure_in_HSE06": "One Zn lies between the sites, with 2 O at 2.05 to 2.08 Å and 2 Y at 2.91 to 2.93 Å. A 6-fold site of Y is empty, 1.30 Å from the Zn.", "relaxation_energy_eV": {"HSE06": 1.31, "DD-r²SCAN": 1.39, "HISS": 1.41, "r²SCAN": 1.17}, "phonon_energy_meV": {"HSE06": 28, "DD-r²SCAN": 28, "HISS": 28, "r²SCAN": 27}, "Huang_Rhys_factor": {"HSE06": 40.0, "DD-r²SCAN": 44.0, "HISS": 44.0, "r²SCAN": 37.0}}], "electron_capture": {"reaction": "Zn_Y(-2) + e⁻ → Zn_Y(-3)", "centre": "repulsive", "energy_released_eV": {"HSE06": 0.52, "DD-r²SCAN": 0.82, "HISS": 0.51, "r²SCAN": 0.28}, "barrier_on_the_curves_eV": {"DD-r²SCAN": 0.08}, "Marcus's_barrier_eV": {"HSE06": 0.14, "DD-r²SCAN": 0.07, "HISS": 0.16, "r²SCAN": 0.2}, "absorbed_light_that_frees_the_carrier_eV": {"HSE06": 1.98, "DD-r²SCAN": 2.35, "HISS": 2.08, "r²SCAN": 1.69}, "direct_multiphonon_cross_section_at_300_K_cm²": {"HSE06": 8e-20, "DD-r²SCAN": 1.7e-18, "HISS": 2.6e-20, "r²SCAN": 4.4e-21}, "its_range_among_the_hybrids_in_decades": 1.8, "in_HSE06": {"coupling_eV_per_u½Å": 0.053, "coupling_taken_at": "Zn_Y(-3)", "Sommerfeld_factor_at_300_K": 0.00042, "coefficient_at_300_K_cm³_per_s": 1.3e-12, "cross_section_cm²": {"150 K": 3.7e-22, "450 K": 9.7e-19}, "its_activation_energy_near_300_K_eV": 0.18}}, "hole_capture": {"reaction": "Zn_Y(-3) + h⁺ → Zn_Y(-2)", "centre": "attractive", "energy_released_eV": {"HSE06": 5.14, "DD-r²SCAN": 6.0, "HISS": 5.91, "r²SCAN": 4.39}, "barrier_rests_on_an_extended_curve_in": "r²SCAN", "barrier_on_the_curves_eV": {"HSE06": "over 2.5", "DD-r²SCAN": "over 2.5", "HISS": "over 2.5", "r²SCAN": "over 2.5"}, "Marcus's_barrier_eV": {"HSE06": "over 2.5", "DD-r²SCAN": "over 2.5", "HISS": "over 2.5", "r²SCAN": 1.85}, "emitted_light_eV": {"HSE06": 3.68, "DD-r²SCAN": 4.46, "HISS": 4.35, "r²SCAN": 2.98}, "its_width_at_0_K_eV": {"HSE06": 0.52, "DD-r²SCAN": 0.52, "HISS": 0.53, "r²SCAN": 0.51}, "doubts_on_the_cross_section": "In HSE06 the capture releases over three times its relaxation energy, where one vibration gives far too little, and other routes usually take over. An attractive centre often captures much faster through its hydrogen-like states.", "direct_multiphonon_cross_section_at_300_K_cm²": {"HSE06": "under 1e-24", "DD-r²SCAN": "under 1e-24", "HISS": "under 1e-24", "r²SCAN": "under 1e-24"}, "in_HSE06": {"coupling_eV_per_u½Å": 0.022, "coupling_taken_at": "Zn_Y(-2)", "Sommerfeld_factor_at_300_K": 60.0}}, "agreement_between_methods": {"the_level_lies": {"in the gap's upper half": "HSE06, DD-r²SCAN, HISS and r²SCAN"}, "the_lower_barrier_on_the_curves_is": {"the electron's": "HSE06, DD-r²SCAN, HISS and r²SCAN"}, "the_electron's_capture_is": {"not inverted": "HSE06, DD-r²SCAN, HISS and r²SCAN"}, "the_hole's_capture_is": {"inverted": "HSE06, DD-r²SCAN, HISS and r²SCAN"}, "range_of_λ_among_the_hybrids_as_percent_of_its_mean": 7}, "atoms_in_HSE06": {"orbital_that_takes_the_carrier": "By Löwdin's projections at x = 0.4 and one k-point, which can make like atoms differ, it has 24% on Zn1 (mostly s), 14% on Y3 (mostly d), 14% on Y1 (mostly d), 12% on Y2 (mostly d), 6% on O2 (mostly p) and 6% on O3 (mostly p), and 2% on the half of the atoms that is furthest from the defect.", "bonds_and_near_distances_that_change_most_Å_from_-2_to_-3": ["O3–Zn1 2.067 → 2.728", "Y2–Zn1 3.152 → 2.911", "Y1–Zn1 3.126 → 2.925", "Y4–O3 2.230 → 2.104", "Y3–O7 2.349 → 2.472", "Y3–O3 2.253 → 2.145"], "columns": "atom | place at x = 0, in Å from the defect's middle | move to x = 1, in Å | moments at x = 0 and 1, in μB | Bader charges likewise", "nearest_atoms": ["Zn1 | 0.35 0.29 0.26 | 0.25 0.11 0.03 | 0.26 0.00 | 0.81 0.21", "O1 | 1.25 -1.37 0.91 | 0.06 -0.09 -0.01 | 0.05 0.00 | -1.44 -1.44", "O2 | 1.26 0.74 -1.47 | 0.07 0.00 -0.12 | 0.07 0.00 | -1.44 -1.44", "O3 | -1.21 1.08 1.38 | -0.33 0.24 0.36 | 0.07 0.00 | -1.44 -1.45", "O4 | -1.75 1.37 -1.68 | -0.01 -0.01 0.03 | 0.00 0.00 | -1.47 -1.48", "O5 | -1.35 -1.84 -2.10 | -0.02 -0.01 -0.03 | 0.00 0.00 | -1.45 -1.45", "O6 | -1.77 -1.99 1.16 | 0.00 0.03 -0.01 | 0.00 0.00 | -1.47 -1.47", "Y1 | 2.60 -0.23 2.36 | -0.02 0.00 -0.02 | 0.13 0.00 | 2.18 2.17", "Y2 | 2.60 2.33 -0.56 | -0.01 0.00 0.00 | 0.12 0.00 | 2.19 2.18", "Y3 | 0.07 2.67 2.33 | 0.01 -0.05 -0.04 | 0.12 0.00 | 2.19 2.16", "Y4 | -2.64 -0.34 2.33 | -0.05 0.01 0.03 | 0.01 0.00 | 2.24 2.22", "O7 | -1.60 3.51 3.76 | -0.03 0.06 0.05 | 0.00 0.00 | -1.50 -1.49"]}, "curves_in_HSE06": {"columns": "x | Q in u½Å | the cell's energy in eV above its own minimum, of Zn_Y(-2) | of Zn_Y(-3). Brackets mark a point that the curve leaves out, as one charge's electrons are changing their state there or before it, and a dash one that wasn't obtained.", "points": ["-0.83 | -2.95 | 2.684 | –", "-0.68 | -2.41 | 1.477 | (2.904)", "-0.50 | -1.79 | 0.667 | (2.137)", "-0.31 | -1.11 | 0.213 | (1.619)", "0.00 | 0.00 | 0.000 | 1.020", "0.20 | 0.71 | 0.060 | 0.687", "0.40 | 1.42 | 0.221 | 0.401", "0.60 | 2.13 | 0.463 | 0.184", "0.80 | 2.84 | 0.780 | 0.047", "1.00 | 3.55 | 1.167 | 0.000", "1.35 | 4.80 | 2.015 | 0.146", "1.71 | 6.06 | 3.095 | 0.609", "2.06 | 7.31 | 4.423 | 1.413", "2.42 | 8.59 | 6.048 | 2.615"]}, "host_crystal": {"primitive_cell_Å": ["5.3045 5.3045 5.3045", "5.3045 -5.3045 -5.3045", "-5.3045 5.3045 -5.3045"], "supercell_matrix": [[-1, 1, 0], [0, -1, 1], [1, 2, 1]], "nearest_image_Å": 15, "means_over_directions_in_r²SCAN": {"optical_permittivity": 3.75, "static_permittivity": 12.8, "mean_longitudinal_optical_phonon_meV": 74}, "masses_of_one_band_and_valley_in_HSE06": {"electron": {"density_of_states": 0.52, "harmonic_mean": 0.52}, "hole": {"density_of_states": 2.9, "harmonic_mean": 2.5}}}, "notes_on_the_results": {"notes_with_values_in_HSE06_unless_they_name_another_method": ["In Zn_Y(-2), Zn has left its site.", "Zn_Y(-2) is never the lowest charge (a negative U), by at least 0.20 eV: -1 and -3 are equal at 5.35 eV from the valence band's edge, though their lowest states and its own aren't all on one kind of site.", "In Zn_Y(-3), Zn has left its site."]}, "run_times": ["HSE06 relaxation and search for lower electronic states in our DFT code, 3 runs (160 atoms): 28 to 36 s each on one H100.", "HSE06 in our DFT code: both charges' relaxations, the points of both curves, and the searches for lower electronic states (160 atoms): 234 s on one H100.", "HSE06 relaxation of the perfect supercell, and band edges in the primitive cell, in our DFT code (160 atoms): 20 s on one H200.", "HSE06 electron–phonon couplings with the band edges in our DFT code (160 atoms): 303 s on one H100.", "DD-r²SCAN in our DFT code: both charges' relaxations, the points of both curves, and the searches for lower electronic states (160 atoms): 366 s on one H100.", "DD-r²SCAN relaxation of the perfect supercell, and band edges in the primitive cell, in our DFT code (160 atoms): 20 s on one H200.", "HISS in our DFT code: both charges' relaxations, the points of both curves, and the searches for lower electronic states (160 atoms): 291 s on one H100.", "HISS relaxation of the perfect supercell, and band edges in the primitive cell, in our DFT code (160 atoms): 37 s on one H200.", "r²SCAN in our DFT code: both charges' relaxations, the points of both curves, and the searches for lower electronic states (160 atoms): 1,759 s on 32 vCPUs (AMD EPYC 9755).", "r²SCAN relaxation of the perfect supercell, and band edges in the primitive cell, in our DFT code (160 atoms): 18 s on 32 vCPUs (AMD EPYC)."]}